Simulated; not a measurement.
{"formula": "Ba2InO3I", "space_group": "P4/nmm", "property": "orbital make-up of the electronic states", "method": {"name": "r²SCAN+rVV10, with Löwdin's projections of the states", "program": "our DFT code", "known_error": "In our tests on 61 crystals, our DFT code and VASP agreed within 0.05 eV on a centre and 1 point on a share nine times in ten, but another choice of orbitals often changes a share by 10 to 60% of itself, and typically moves a centre by 0.1 eV, or by 0.3 for an early metal's d and 0.7 for a metal's p."}, "notes": ["Our DFT code projects the states on free atoms' orbitals, made orthogonal by Löwdin's method, and our own script averages over energy, so counts and shares are approximate.", "A shell's centre is the mean energy of the middle 80% of its filled states, over all its element's atoms, and its marks are the means around their 10% and 90% points. Its count includes its share of the bonds, so a formally empty shell has one too.", "What a shell has below the lowest energy that is counted, as in the 2s bands of N, O and F, is left out, so its count can be short.", "Energies are from the valence-band top, and states are counted down to −12 eV, or −17 for Ba 5p and In 5s. A shell may have gaps between its marks, so its centre is a mean and needn't be a level. Weight in a distant band can pull a mark far out, and the centre too.", "The shares of the highest filled and the lowest empty state are means over any states that are degenerate with them. Those within 0.3 eV can differ, since a flatter band nearby can outweigh that state.", "The rest of the states lies in shells that aren't named, such as most elements' outer s, or in no orbital, as between the atoms. Most metals' empty p shells aren't projected on, so their neighbours' counts and shares take in part of that weight.", "The empty d shell of Ba is projected on for the shares, and not for the counts.", "The d shell of Ba is wide enough to take in part of the neighbours' states, so its weight in the filled states can be too high.", "These states are calculated without spin–orbit coupling, which would split Ba 5p, I 5p and In 5p.", "The remaining notes are on the crystal's structure and ground state.", "The gap of an oxide of Zn, Cd, In or tetravalent Sn in r²SCAN+rVV10 is often half the real one.", "With spin–orbit coupling a gap in r²SCAN+rVV10 is usually too narrow, so it needn't be nearer the real one than the gap without."], "structure": {"origin_choice": 2, "cell": {"a": 4.26, "c": 16.757}, "sites": [["Ba", "2c", 0.25, 0.25, 0.0845], ["Ba", "2c", 0.25, 0.25, 0.3116], ["In", "2c", 0.25, 0.25, 0.8096], ["O", "2c", 0.25, 0.25, 0.9338], ["O", "4f", 0.75, 0.25, 0.2104], ["I", "2c", 0.25, 0.25, 0.5869]], "relaxed_in": "r²SCAN+rVV10", "starting_structure": "a calculated one, made by putting other elements into a structure from the Materials Project or the Crystallography Open Database and relaxing it with the learned potential PET-OMat"}, "values": {"filled_shells": {"Ba 5p": {"electrons_per_atom": 5.9, "centre_eV": -10.86, "lower_mark_eV": -11.4, "upper_mark_eV": -10.0}, "In 5s": {"electrons_per_atom": 0.6, "centre_eV": -4.91, "lower_mark_eV": -9.6, "upper_mark_eV": -3.2}, "In 5p": {"electrons_per_atom": 0.8, "centre_eV": -2.74, "lower_mark_eV": -7.3, "upper_mark_eV": -1.4}, "O 2p": {"electrons_per_atom": 5.2, "centre_eV": -1.42, "lower_mark_eV": -3.6, "upper_mark_eV": -0.6}, "I 5p": {"electrons_per_atom": 5.6, "centre_eV": -1.08, "lower_mark_eV": -2.2, "upper_mark_eV": -0.3}}, "shares_within_0.3_eV_of_the_valence_band_top_percent": {"I 5p": 57, "O 2p": 36, "Ba 5d": 3, "the rest": 4}, "shares_within_0.3_eV_of_the_conduction_band_bottom_percent": {"In 5s": 40, "O 2p": 10, "In 5p": 8, "I 5p": 8, "Ba 5d": 3, "the rest": 32}, "shares_of_the_highest_filled_state_percent": {"I 5p": 85, "O 2p": 10, "Ba 5d": 2, "the rest": 2}, "shares_of_the_lowest_empty_state_percent": {"In 5s": 39, "O 2p": 8, "I 5p": 7, "In 5p": 7, "Ba 5d": 1, "the rest": 39}}, "ground_state": {"method": "r²SCAN+rVV10", "program": "our DFT code", "energy_above_hull_meV_per_atom": 0, "magnetic_order": "none"}, "notes_on_the_results": {"notes": ["The highest energy at which Ba 5p holds most of the states is −10.19 eV, and the next band begins 4.15 eV above that."]}, "run_times": {"this_property": ["Our DFT code, r²SCAN+rVV10 single point with density of states, 2 runs (14 atoms, 108 k-points, 676-point k-mesh for the density of states): 46 to 50 s each on 16 vCPUs (Intel Xeon).", "Of these, the runs added for the analysis of the shells (methods run: r²SCAN+rVV10) used 13 vCPU-minutes.", "Of these, the runs added for the analysis of the band edges (methods run: r²SCAN+rVV10) used 12 vCPU-minutes.", "A calculation may also rest on runs that weren't added for it."]}}